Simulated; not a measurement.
{"formula": "YbMg2Cu9", "space_group": "P6_3/mmc", "property": "electric field gradients and quadrupole couplings", "method": {"name": "r²SCAN", "program": "dft", "known_error": "In our tests on 74 crystals, 83 quadrupole couplings of various elements lay typically 10% from the measured ones, and within 25% four times in five, though small ones can be far off."}, "notes": ["The gradients are for atoms at rest. Vzz is the tensor's principal value of largest size. A coupling is the size of eQVzz/h, for the isotope's tabulated quadrupole moment Q (Stone, IAEA, INDC(NDS)-0833, 2021). A site's number counts its element's sites in the structure's order.", "Spin–orbit coupling is left out, which can move the gradients at and beside Yb. In our tests it moved some heavy elements' by next to nothing, and Bi's in Bi₂Se₃ by over half.", "The remaining notes are on the crystal's structure and ground state.", "r²SCAN binds trivalent Yb too weakly, by about 0.6 eV for each Yb atom beyond its usual error, and divalent YbCl₂ by 0.4, in our tests against measurement. It also puts Yb's filled 4f levels too high, which narrows the gap of a compound of divalent Yb or closes it."], "caution": "Some of these results are doubtful; see the notes after them.", "structure": {"cell": {"a": 4.965, "c": 15.983}, "sites": [["Yb", "2c", "1/3", "2/3", 0.25], ["Mg", "4f", "1/3", "2/3", 0.0329], ["Cu", "2a", 0, 0, 0], ["Cu", "2b", 0, 0, 0.25], ["Cu", "2d", "1/3", "2/3", 0.75], ["Cu", "12k", 0.1679, 0.3358, 0.6235]], "relaxed_in": "r²SCAN", "starting_structure": "a calculated one from the Materials Project"}, "values": {"sites": {"Yb": {"Vzz_1e21_V_per_m2": null}, "Mg": {"Vzz_1e21_V_per_m2": 0.1, "asymmetry": 0.0, "isotope": "25Mg", "quadrupole_coupling_size_MHz": 0.471, "highest_NQR_line_MHz": 0.141}, "Cu1": {"Vzz_1e21_V_per_m2": -4.55, "asymmetry": 0.0, "Vzz_axis": "along c", "isotope": "63Cu", "quadrupole_coupling_size_MHz": 24.2, "highest_NQR_line_MHz": 12.1}, "Cu2": {"Vzz_1e21_V_per_m2": -4.18, "asymmetry": 0.0, "Vzz_axis": "along c", "isotope": "63Cu", "quadrupole_coupling_size_MHz": 22.2, "highest_NQR_line_MHz": 11.1}, "Cu3": {"Vzz_1e21_V_per_m2": -5.31, "asymmetry": 0.0, "Vzz_axis": "along c", "isotope": "63Cu", "quadrupole_coupling_size_MHz": 28.2, "highest_NQR_line_MHz": 14.1}, "Cu4": {"Vzz_1e21_V_per_m2": -4.67, "asymmetry": 0.42, "Vzz_axis": "at 40° to its shortest bond (to Cu)", "isotope": "63Cu", "quadrupole_coupling_size_MHz": 24.9, "highest_NQR_line_MHz": 12.8}}}, "ground_state": {"method": "r²SCAN", "program": "dft", "energy_above_hull_meV_per_atom": 0, "magnetic_order": "none"}, "notes_on_the_results": {"notes": ["In 10²¹ V/m², Vzz comes out as +8.19 (asymmetry 0.00) at Yb. That isn't given as a value, since the f shell may be partly filled, and this calculation can't be relied on for which of its orbitals are filled.", "By Löwdin's projections, Cu1's d orbitals hold 9.81 electrons, and dxy + dx²−y² − (dxz + dyz)/2 − dz² is +0.02, with z along the axis of Vzz; Cu3's d orbitals hold 9.76 electrons, and dxy + dx²−y² − (dxz + dyz)/2 − dz² is +0.02, with z along the axis of Vzz; Cu4's d orbitals hold 9.80 electrons, and dxy + dx²−y² − (dxz + dyz)/2 − dz² is +0.02, with z along the axis of Vzz. These counts move charge from anions to cations, so they compare only between sites with like neighbours, and to about 0.03 electron. A positive imbalance makes Vzz more positive, but uneven p orbitals, which aren't counted, often outweigh it.", "At Mg, a coarser mesh of k-points may change the gradient by up to a quarter, or by 0.04 × 10²¹ V/m² where it is small.", "The remaining notes are on the crystal's structure and ground state.", "Spin–orbit coupling takes the ground state's density of states at the Fermi level from 0.42 to 0.54 per eV per atom."]}, "run_times": {"this_property": ["r²SCAN single point with electric field gradients, 2 runs (24 atoms): 42 s (400 k-points) and 57 s (676 k-points) on 16 vCPUs (AMD EPYC).", "r²SCAN single point (24 atoms, 400 k-points): 45 s on 16 vCPUs (AMD EPYC).", "Together these used 38 vCPU-minutes."]}}